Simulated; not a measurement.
{"formula": "Sr2ZrTe4", "space_group": "Pbam", "property": "spin–orbit splittings at the band edges", "method": {"name": "r²SCAN with spin–orbit coupling", "program": "dft", "known_error": "In our tests on 11 semiconductors with no atom heavier than tellurium, r²SCAN's split-off energies were typically 5% under the measured ones (in Carrier and Wei, arXiv:cond-mat/0403409), while its gaps are usually too narrow, and its spin splittings have had only one test against measurement (Sakano et al., arXiv:1205.3005)."}, "notes": ["The bands, and so the gap, were made self-consistent with spin–orbit coupling, with no atom moved.", "The crystal has an inversion, which with time reversal keeps every level twofold, so no band's spins are split.", "The remaining notes are on the crystal's structure and ground state.", "Without spin–orbit coupling, a narrow gap in r²SCAN+rVV10 of a compound of Sb, Te, Hg or Tl can be too wide as well as too narrow.", "With spin–orbit coupling a gap in r²SCAN+rVV10 is usually too narrow, so it needn't be nearer the real one than the gap without."], "caution": "Some of these results are doubtful; see the notes after them.", "structure": {"cell": {"a": 8.218, "b": 13.367, "c": 4.445}, "sites": [["Sr", "4g", 0.0968, 0.3206, 0], ["Zr", "2b", 0, 0, 0.5], ["Te", "4g", 0.2282, 0.0511, 0], ["Te", "4h", 0.1186, 0.7975, 0.5]], "relaxed_in": "r²SCAN+rVV10", "starting_structure": "a guess, made by putting other elements into a known structure and scaling its cell"}, "values": {"r²SCAN_gap_without_the_coupling_eV": 0.52, "r²SCAN_gap_with_the_coupling_eV": 0.35, "valence_top_at": "Γ", "conduction_bottom_at": "Γ", "valence_spin_splitting_meV": 0, "valence_spin_splitting_coefficient_α_eV_Å": 0, "conduction_spin_splitting_meV": 0, "conduction_spin_splitting_coefficient_α_eV_Å": 0}, "ground_state": {"method": "r²SCAN+rVV10", "program": "dft", "energy_above_hull_meV_per_atom": 88, "magnetic_order": "none"}, "notes_on_the_results": {"notes": ["Without the coupling, the valence edge at Γ has three levels within 408 meV. With it, the second pair of levels there lies 305 meV lower than the first, and the third 782 meV lower. The closest fit to one threefold level has a split-off energy of 557 meV. That doesn't count as a value, since levels so far apart may be unrelated, and fit by chance.", "Without the coupling, the conduction edge isn't a threefold level that lies clear of the other bands, so it gets no split-off energy."]}, "run_times": {"this_property": ["r²SCAN single point, 2 runs (14 atoms): 12 s (24 k-points) and 20 s (72 k-points) on 4 vCPUs (AMD EPYC).", "r²SCAN single point with band energies (14 atoms, 48 k-points, bands at 84 k-points): 20 s on 16 vCPUs (AMD EPYC).", "r²SCAN single point with band energies (14 atoms, 48 k-points, bands at 4 k-points): 20 s on 4 vCPUs (AMD EPYC).", "r²SCAN+SOC single point with band energies (14 atoms, 36 k-points, with a search for the band edges over many further k-points): 17 s on 16 vCPUs (AMD EPYC).", "Together these used 13 vCPU-minutes."]}}